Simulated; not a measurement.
{"formula": "Cd5SeS4", "space_group": "R3m", "property": "point defect", "of": {"defect": "N on Se's site"}, "method": {"name": "r²SCAN+rVV10 supercell at one k-point, searched from several starting structures in PBEsol, corrected for its size, and set against HSE06's band edges", "program": "VASP 6.6.1, with our DFT code for the band edges and the permittivity, and pydefect 0.10.1 for the correction", "known_error": "Twenty-four acceptors' levels were 0.26 eV from measured ones on average, and mostly too deep, and localised holes were up to 0.8 eV too deep; formation energies were 0.5 eV off for Schottky and Frenkel pairs, nearly all in halides, and a like calculation of neutral oxygen vacancies was 0.8 eV off."}, "notes": ["Charges from +3 to −1 were calculated, in a supercell of 70 atoms whose images lie 11.0 Å apart. There, at one k-point, VASP relaxed 13 defect structures with PBEsol, and then, with r²SCAN+rVV10, the best at each charge that the defect held. A relaxation stops, often at its first step in the second functional, once it is predicted to gain under 4 meV more in the first or 8 meV in the second, and that gain is counted. One that runs out of steps may have up to 50 meV left. The size correction (after Kumagai and Oba) uses a static permittivity of 9.1 to 9.2 by axis.", "N₂ is taken as no richer than at 1000 K and 1 bar, and all else is at 0 K.", "Only the nearest neighbours are listed, so longer bonds may be left out.", "The remaining notes are on the crystal's structure and ground state.", "The gap in r²SCAN+rVV10 is typically 20 to 30% too narrow, by our tests."], "caution": "Some of these results are doubtful; see the notes after them.", "values": {"host_band_gap_eV": 1.71, "stable_charges": [0, -1], "further_charges_may_be_stable": true, "transition_levels": [{"charges": "0/-1", "above_valence_band_eV": 0.56, "below_conduction_band_eV": 1.16}], "formation_energy_with_fermi_level_at_valence_band_top_eV": {"+1": 3.99, "0": 3.02, "-1": 3.58}, "formation_energy_with_fermi_level_in_mid_gap_eV": 2.72, "growth_for_these_energies": {"favours_the_defect": "most", "chemical_potentials_from_elements_at_0_K_eV": {"N": -1.03, "Se": -1.45}, "in_equilibrium_with": ["the phases into which the crystal would decompose, in its place", "elemental Cd", "N₂ gas at 1000 K and 1 bar", "solid CdS from the Materials Project"]}, "unpaired_electrons": {"0": 1, "-1": 0}}, "structure": {"cell": {"a": 4.171, "c": 51.133}, "sites": [["Cd", "3a", 0, 0, 0], ["Cd", "3a", 0, 0, 0.1965], ["Cd", "3a", 0, 0, 0.3987], ["Cd", "3a", 0, 0, 0.5955], ["Cd", "3a", 0, 0, 0.7976], ["Se", "3a", 0, 0, 0.6471], ["S", "3a", 0, 0, 0.0494], ["S", "3a", 0, 0, 0.2461], ["S", "3a", 0, 0, 0.4483], ["S", "3a", 0, 0, 0.8472]], "relaxed_in": "r²SCAN+rVV10", "starting_structure": "a calculated one from the Alexandria database"}, "ground_state": {"method": "r²SCAN+rVV10", "program": "our DFT code", "energy_above_hull_meV_per_atom": 7, "magnetic_order": "none"}, "notes_on_the_results": {"notes": ["Aligned by the mean electrostatic potential, HSE06's valence-band top lies 0.30 eV below r²SCAN+rVV10's, and its conduction-band bottom 0.26 eV above r²SCAN+rVV10's, whose gap is 1.15 eV with the supercell's settings. Unless it is said below, a deep level stays put while those edges move, so its depth changes by that edge's shift.", "At the level (0/−1) the hole is localised on a single N (one with 4 Cd neighbours), though it is at the point of spreading. Its energy is taken from the orbital that it empties, in the distorted cell with that orbital filled, since r²SCAN would spread it out, and moves with the valence-band top from r²SCAN to HSE06. In our tests holes that spread this far over their neighbours came out 0.2 to 0.3 eV too deep in a cell of the usual size. It isn't known whether the defect can turn positive, since no starting structure put a second hole into the first one's distortion.", "At a charge of −1, it has 4 Cd at 2.16 Å, where Se had 4 Cd at 2.61 to 2.64 Å. At a charge of 0 the defect has the localised hole. 39% of its orbital is on one N, with 24% in all on three Se and 7% on one Cd nearby. The N's 4 bonds to Cd, of 2.16 Å, lengthen by between 0.02 and 0.13 Å.", "These energies put the crystal 7 meV per atom above its competing phases, which is within the functional's error, so the chemical potentials are those at which those phases coexist.", "The following capture's numbers are only for information, and aren't settled, since the carrier is loosely trapped, and in GaN such a one's emission came out 0.8 eV too low. At a charge of 0 the defect can capture an electron from the conduction-band bottom, which frees 1.16 eV. The atoms then move, by 4.0 amu^½ Å in mass-weighted distance, and give 0.48 eV to phonons, so the emission peaks at 0.67 eV. Of that relaxation, 0.13 eV is the correction for the cell's size, mostly for the ions' polarisation beyond it. The motion and its forces are only those within the cell. By the forces that set off that motion, the phonons' mean energy is 30 meV, and so the Huang–Rhys factor is 16. That makes the band 0.28 eV wide at half its height in the cold, and 0.39 eV at 300 K. The two states' parabolas cross 0.23 eV up, which is the classical barrier to capture without light. Any error in HSE06's gap passes into these energies."]}, "run_times": {"this_property": ["Our DFT code, r²SCAN single point, 2 runs (10 atoms): 5 s (49 k-points) and 12 s (196 k-points) on 4 vCPUs (Intel Xeon).", "Our DFT code, r²SCAN single point with band energies, 3 runs (10 atoms): from 11 s (100 k-points, bands at 4 k-points) to 26 s (49 k-points, bands at 3 k-points) on 4 vCPUs (Intel Xeon), summing to 53 s.", "Our DFT code, HSE06 single point (10 atoms, 100 k-points): 60 s on 16 vCPUs (Intel Xeon).", "Our DFT code, r²SCAN DFPT Γ-point phonons, permittivity and Born charges with their ground state (10 atoms, 121 k-points, 864-point k-mesh for the field's response in a reduced basis): 24 min on 16 vCPUs (Intel Xeon).", "pydefect, finite-size charge corrections, 16 runs: 2 to 4 s each on 4 vCPUs (Intel Xeon), summing to 42 s.", "Its runs, timed or not, include those on the perfect crystal, and any on an element, but not those behind its hull of competing phases."]}}